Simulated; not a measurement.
{"formula": "Bi2AmO4Br", "space_group": "P4/mmm", "property": "plasma frequency and Fermi velocity", "method": {"name": "r²SCAN", "program": "The DFT code and BoltzTraP2 26.3.1", "known_error": "In our tests on 28 metals, its plasma frequencies missed the measured ones by 13% in the median and were mostly too high, most of all in the magnets Fe and FeSn, at 1.7 and 2.6 times the measured."}, "notes": ["BoltzTraP2 interpolated the bands from 180 irreducible k-points. The sums over the Fermi surface are at 300 K, without spin–orbit coupling. The plasma frequency is Drude's, unscreened. All electrons are taken to have one mean free path λ, which isn't calculated. Correlations that make electrons heavier are left out.", "In reality an actinide's 5f bands are much changed by spin–orbit coupling and by correlation, which are left out, so these figures are only a rough guide wherever those bands reach the Fermi level.", "These are the figures of the magnetic order that is given, and can change much with that order.", "The remaining notes are on the crystal's structure and ground state.", "Nearly all the compounds of Am from which the hull is built are copies of like elements' compounds, so a missing competing phase is likelier than usual.", "A partly filled 5f shell has several states in r²SCAN, and a calculation can end in one that is up to 0.1 eV per atom above the lowest, with another gap and another ranking of the magnetic orders. In our tests against measurement, r²SCAN bound trivalent americium too weakly, by about 0.8 eV for each Am atom, and tetravalent by 0.4. So it can make americium divalent where it really isn't.", "The ground state's moments on americium are the spins alone, without the orbital moments that spin–orbit coupling brings. In trivalent americium, the usual kind, the orbital moment cancels the spin, so americium may really have no moment.", "r²SCAN can give a metal moments that are too large, or that the real one lacks, and can choose the wrong order."], "caution": "Some of these results are doubtful; see the notes after them.", "values": {"plasma_frequency_eV": 0.59, "rms_fermi_velocity_1e5_m_per_s": 1.85, "resistivity_times_mean_free_path_1e-16_ohm_m2": 522, "lowest_plasma_frequency_eV": 0.43, "highest_plasma_frequency_eV": 0.66, "resistivity_times_mean_free_path_along_best_axis_1e-16_ohm_m2": 426, "resistivity_times_mean_free_path_along_worst_axis_1e-16_ohm_m2": 954}, "structure": {"cell": {"a": 3.93, "c": 9.323}, "sites": [["Bi", "2g", 0, 0, 0.272], ["Am", "1c", 0.5, 0.5, 0], ["O", "4i", 0, 0.5, 0.1561], ["Br", "1d", 0.5, 0.5, 0.5]], "relaxed_in": "r²SCAN", "starting_structure": "a calculated one, made by putting other elements into a structure from the Materials Project or the Crystallography Open Database, with its cell estimated from like compounds, by learned potentials and a fit to DFT's volumes"}, "ground_state": {"method": "r²SCAN", "program": "dft", "energy_above_hull_meV_per_atom": 0, "magnetic_order": "antiferromagnetic"}, "notes_on_the_results": {"notes": ["The plasma frequency is 0.66 eV in the ab plane and 0.43 along c, with a root mean square of 0.59. On their own k-mesh, these sums have 0.071 states per eV and atom at the Fermi level.", "The resistivity times λ is 426 × 10⁻¹⁶ Ω m² in the ab plane and 954 along c, with a harmonic mean of 522.", "In this method it has few carriers, whose number rests on a slight overlap of the bands, so these figures are only rough.", "The remaining notes are on the crystal's structure and ground state.", "r²SCAN puts the filled 5f levels of americium too high and the empty ones too low, which can close a gap. Such salts are usually insulators, so the real crystal may well have a gap.", "Spin–orbit coupling takes the ground state's density of states at the Fermi level from 0.09 to 0.00 per eV per atom."]}, "run_times": {"this_property": ["r²SCAN single point with band energies, 5 runs (16 atoms, 400 k-points, spin-polarised): from 44 s (bands at 320 k-points) to 1.9 min (bands at 180 k-points) on 16 vCPUs, summing to 6.5 min.", "BoltzTraP2, band interpolation and Boltzmann transport, 3 runs (16 atoms, 8 bands): from 6 s (30 irreducible k-points) to 7 s (180 irreducible k-points) on 4 vCPUs (Intel Xeon), summing to 19 s.", "Together these used 1.8 vCPU-hours."]}}